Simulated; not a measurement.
{"material": "amorphous Si₀.₈B₀.₂O₁.₉ on InGaAs₂", "family": "amorphous insulators on silicon, germanium and other cubic channels", "design": {"channel": "InGaAs2", "host": "Si", "guest": "B", "share": 0.2, "nitrogen": 0}, "what": "one cell of amorphous Si₀.₈B₀.₂O₁.₉", "formula": "B8O76Si32", "method": "Quenched from the melt with the learned potential PET-MAD, which also gave the vibrations, and relaxed with its cell in r²SCAN (our DFT code). The gap with vibrations is from one snapshot, so its difference from the gap at rest is noisy. A gap is at Γ. It passes over one filled level for every 20 anions, and up to as many empty ones that are spread over fewer than ten atoms. The optical permittivity is from r²SCAN in VASP.", "check_against_measurements": {"summary": "This method failed its check, against internal photoemission from one group on 12 channels and photoemission from seven groups on silicon. Between channels, a change in the insulator's conduction edge over the channel's valence edge was 0.68 eV off (root mean square), where 0.5 was allowed and predicting no change gives 0.70. A change of insulator was 0.69 eV off for electrons, against 0.64, and 0.87 for holes, against 0.92. Without silica, both were about twice as far off as predicting no change. Against internal photoemission, the conduction edges of insulators other than silica lay 0.5 eV too low on silicon, on average, and 0.5 eV too high on germanium. Barriers for holes were 0.7 eV too high on average, and Al₂O₃'s and HfO₂'s on silicon 0.9 to 2.3 eV too high. Nine of the alloy channels weren't compared, SiGe among them. The channel's gap, which the barrier for electrons subtracts, is unchecked, as are the density, the permittivity and the bonds.", "properties": {}}, "caveats": ["By our own rule, a cell is partly crystallised if its cations' strongest Bragg peak is over half a perfect crystal's. Glassy ones have 0.15 to 0.4 of it, and some lie between.", "The hybrid's gaps of these glasses can miss those of real films by about 2 eV either way. Silica's is 9.9 eV against a measured 8.9 (Afanas'ev and Stesmans, 2000)."], "quench_ps": 14.1, "partly_crystallised": false, "density_g_cm3": 2.119, "optical_permittivity_zz": 2.115, "gap_ev": {"r2scan": 6.425, "hse06": 7.514, "dielectric_dependent_pbe0": 10.587, "dielectric_dependent_pbe0_with_vibrations": 10.153}, "cations": {"B": {"anions_around": 2.875, "median_bond_angstrom": 1.367}, "Si": {"anions_around": 4.0, "median_bond_angstrom": 1.616}}, "largest_force_left_ev_angstrom": 0.032, "structure_from_learned_potential": {"lattice_angstrom": [[11.989, 0.0, 0.0], [0.0, 11.989, 0.0], [0.0, 0.0, 11.989]], "sites_fractional": [["O", 0.5416, 0.7412, 0.0103], ["O", 0.1741, 0.4439, 0.8442], ["O", 0.652, 0.8123, 0.8304], ["O", 0.1765, 0.5186, 0.54], ["Si", 0.0781, 0.4354, 0.5798], ["O", 0.4861, 0.2805, 0.7039], ["O", 0.4677, 0.1175, 0.851], ["Si", 0.9608, 0.8925, 0.0552], ["Si", 0.059, 0.5109, 0.8206], ["Si", 0.6946, 0.9007, 0.7358], ["O", 0.9732, 0.059, 0.8131], ["B", 0.658, 0.5849, 0.7245], ["Si", 0.2587, 0.7845, 0.2329], ["O", 0.6514, 0.0237, 0.7755], ["Si", 0.634, 0.8247, 0.4893], ["O", 0.8947, 0.4029, 0.2928], ["Si", 0.8746, 0.4547, 0.4159], ["Si", 0.7047, 0.5464, 0.9545], ["Si", 0.1993, 0.3195, 0.8918], ["Si", 0.9616, 0.4328, 0.1805], ["O", 0.0725, 0.6427, 0.8453], ["O", 0.9323, 0.7956, 0.3591], ["O", 0.1973, 0.3275, 0.0253], ["O", 0.5215, 0.7569, 0.4614], ["Si", 0.0623, 0.8156, 0.3862], ["Si", 0.1216, 0.7497, 0.7783], ["O", 0.4061, 0.2832, 0.4917], ["O", 0.9358, 0.5591, 0.1447], ["O", 0.9223, 0.3473, 0.0832], ["O", 0.6191, 0.2963, 0.0975], ["O", 0.2812, 0.9802, 0.9422], ["B", 0.0449, 0.2237, 0.5974], ["O", 0.762, 0.4034, 0.4701], ["O", 0.2306, 0.7978, 0.8392], ["O", 0.0309, 0.8486, 0.7708], ["O", 0.2574, 0.6521, 0.2023], ["Si", 0.3151, 0.9029, 0.8366], ["Si", 0.216, 0.9565, 0.0577], ["O", 0.0243, 0.4872, 0.6927], ["O", 0.2404, 0.0641, 0.5361], ["O", 0.8039, 0.0352, 0.3471], ["O", 0.1054, 0.2306, 0.853], ["O", 0.8716, 0.5883, 0.4107], ["O", 0.7848, 0.6889, 0.2368], ["O", 0.232, 0.2665, 0.2282], ["Si", 0.5878, 0.0661, 0.8874], ["O", 0.6887, 0.276, 0.3135], ["O", 0.7054, 0.9331, 0.225], ["O", 0.1068, 0.7065, 0.4507], ["O", 0.6447, 0.8611, 0.6183], ["O", 0.0941, 0.4263, 0.1967], ["O", 0.3484, 0.8072, 0.331], ["Si", 0.8833, 0.3699, 0.9561], ["Si", 0.9327, 0.9306, 0.8119], ["O", 0.5222, 0.3149, 0.924], ["O", 0.542, 0.4049, 0.4126], ["Si", 0.8304, 0.7064, 0.3636], ["O", 0.0795, 0.9285, 0.459], ["O", 0.8941, 0.9035, 0.9385], ["O", 0.3185, 0.2803, 0.8461], ["O", 0.4373, 0.8478, 0.8467], ["B", 0.4527, 0.1686, 0.2665], ["Si", 0.2084, 0.3732, 0.1509], ["O", 0.7043, 0.5788, 0.8225], ["B", 0.5142, 0.6341, 0.04], ["O", 0.6375, 0.94, 0.4178], ["O", 0.1346, 0.8232, 0.2722], ["O", 0.9162, 0.9845, 0.1441], ["O", 0.159, 0.7065, 0.6576], ["O", 0.9793, 0.4222, 0.4911], ["O", 0.6152, 0.2381, 0.5257], ["O", 0.8893, 0.2551, 0.8856], ["O", 0.4501, 0.0941, 0.5944], ["O", 0.3191, 0.6824, 0.5083], ["Si", 0.6567, 0.2142, 0.199], ["Si", 0.4473, 0.2502, 0.8298], ["Si", 0.1277, 0.0549, 0.4636], ["Si", 0.3908, 0.7848, 0.4574], ["O", 0.9671, 0.2303, 0.6813], ["O", 0.3752, 0.8951, 0.5322], ["B", 0.3294, 0.5778, 0.1537], ["Si", 0.551, 0.8369, 0.918], ["O", 0.4458, 0.2798, 0.2966], ["B", 0.4577, 0.3275, 0.3993], ["O", 0.1498, 0.0948, 0.3371], ["Si", 0.2362, 0.1334, 0.2422], ["O", 0.1237, 0.3076, 0.5904], ["O", 0.3636, 0.099, 0.2743], ["O", 0.5798, 0.5469, 0.0056], ["B", 0.5994, 0.2622, 0.9907], ["Si", 0.807, 0.0261, 0.2082], ["O", 0.2855, 0.8618, 0.1255], ["Si", 0.8571, 0.6653, 0.1247], ["O", 0.0399, 0.1362, 0.5258], ["O", 0.7581, 0.4223, 0.9583], ["O", 0.0911, 0.9121, 0.0317], ["O", 0.6512, 0.1664, 0.952], ["O", 0.4239, 0.6179, 0.1053], ["O", 0.7779, 0.6386, 0.0189], ["O", 0.206, 0.0718, 0.1264], ["Si", 0.983, 0.1928, 0.8098], ["O", 0.763, 0.1418, 0.1568], ["O", 0.5509, 0.1306, 0.224], ["O", 0.9378, 0.769, 0.1005], ["Si", 0.1918, 0.6529, 0.5396], ["Si", 0.3456, 0.0078, 0.5976], ["B", 0.7105, 0.9657, 0.3368], ["O", 0.7377, 0.7511, 0.4478], ["O", 0.3066, 0.4661, 0.1549], ["O", 0.5742, 0.9601, 0.9708], ["Si", 0.4904, 0.2231, 0.5814], ["O", 0.6173, 0.5905, 0.6316], ["O", 0.8288, 0.9073, 0.7296], ["O", 0.3081, 0.9757, 0.7235], ["O", 0.9626, 0.4642, 0.9016], ["Si", 0.6555, 0.3314, 0.4324]]}, "structure_after_r2scan": {"lattice_angstrom": [[12.141, -0.252, 0.255], [-0.252, 11.853, -0.366], [0.255, -0.366, 12.006]], "sites_fractional": [["O", 0.4972, 0.7337, 0.9957], ["O", 0.1717, 0.4295, 0.8462], ["O", 0.6302, 0.8038, 0.8283], ["O", 0.1862, 0.5061, 0.5226], ["Si", 0.0821, 0.4258, 0.5617], ["O", 0.4944, 0.2834, 0.7249], ["O", 0.4648, 0.1129, 0.8557], ["Si", 0.9561, 0.8966, 0.0527], ["Si", 0.0646, 0.4969, 0.8143], ["Si", 0.6842, 0.8929, 0.7402], ["O", 0.968, 0.0433, 0.8008], ["B", 0.717, 0.6044, 0.7227], ["Si", 0.2724, 0.7916, 0.2193], ["O", 0.654, 0.0192, 0.7907], ["Si", 0.6348, 0.8379, 0.4891], ["O", 0.8805, 0.4229, 0.2908], ["Si", 0.8743, 0.4648, 0.4217], ["Si", 0.7196, 0.5478, 0.9397], ["Si", 0.1954, 0.3097, 0.8987], ["Si", 0.9533, 0.4426, 0.1781], ["O", 0.08, 0.6325, 0.8352], ["O", 0.9456, 0.7924, 0.3635], ["O", 0.1923, 0.3254, 0.0323], ["O", 0.5261, 0.7679, 0.4445], ["Si", 0.0761, 0.7979, 0.3824], ["Si", 0.1172, 0.7413, 0.7647], ["O", 0.4122, 0.2898, 0.5193], ["O", 0.9463, 0.5703, 0.1409], ["O", 0.9068, 0.3565, 0.0795], ["O", 0.6171, 0.3088, 0.1119], ["O", 0.2738, 0.99, 0.9418], ["B", 0.0461, 0.209, 0.5974], ["O", 0.767, 0.4079, 0.4837], ["O", 0.2139, 0.8087, 0.8297], ["O", 0.017, 0.8254, 0.7537], ["O", 0.293, 0.6665, 0.1665], ["Si", 0.3045, 0.9116, 0.8307], ["Si", 0.2095, 0.9632, 0.0582], ["O", 0.0392, 0.471, 0.6847], ["O", 0.2528, 0.0684, 0.5325], ["O", 0.8087, 0.0582, 0.3437], ["O", 0.1023, 0.214, 0.8624], ["O", 0.8685, 0.5996, 0.4339], ["O", 0.7895, 0.6792, 0.2519], ["O", 0.2146, 0.2743, 0.2414], ["Si", 0.5779, 0.0632, 0.8972], ["O", 0.6851, 0.2835, 0.3227], ["O", 0.7081, 0.9388, 0.2326], ["O", 0.1106, 0.6853, 0.4387], ["O", 0.6299, 0.8674, 0.6216], ["O", 0.0804, 0.426, 0.1989], ["O", 0.3566, 0.8184, 0.32], ["Si", 0.8772, 0.3646, 0.9504], ["Si", 0.9259, 0.9121, 0.8044], ["O", 0.5101, 0.3128, 0.9484], ["O", 0.548, 0.4122, 0.4374], ["Si", 0.8357, 0.7106, 0.3755], ["O", 0.1089, 0.9087, 0.4612], ["O", 0.8973, 0.891, 0.9344], ["O", 0.3155, 0.2708, 0.8542], ["O", 0.4214, 0.8521, 0.8353], ["B", 0.4421, 0.1818, 0.2752], ["Si", 0.1967, 0.3742, 0.1602], ["O", 0.7634, 0.5874, 0.816], ["B", 0.5069, 0.6203, 0.0067], ["O", 0.6496, 0.9584, 0.431], ["O", 0.1452, 0.803, 0.2649], ["O", 0.9101, 0.0022, 0.1318], ["O", 0.167, 0.699, 0.6441], ["O", 0.9828, 0.4294, 0.4788], ["O", 0.6181, 0.2447, 0.5371], ["O", 0.886, 0.2399, 0.8887], ["O", 0.4547, 0.0967, 0.6011], ["O", 0.323, 0.6799, 0.4826], ["Si", 0.6498, 0.2234, 0.2059], ["Si", 0.4446, 0.2468, 0.8455], ["Si", 0.139, 0.0428, 0.4699], ["Si", 0.3958, 0.7894, 0.4426], ["O", 0.9796, 0.2296, 0.6905], ["O", 0.376, 0.8944, 0.531], ["B", 0.3406, 0.5674, 0.1365], ["Si", 0.5245, 0.8329, 0.9117], ["O", 0.4364, 0.2909, 0.3214], ["B", 0.4598, 0.3356, 0.4254], ["O", 0.1462, 0.0914, 0.3473], ["Si", 0.2248, 0.1407, 0.2491], ["O", 0.1144, 0.2942, 0.5582], ["O", 0.3512, 0.1118, 0.2696], ["O", 0.5892, 0.5614, 0.9507], ["B", 0.5891, 0.2663, 0.0077], ["Si", 0.8032, 0.0396, 0.2054], ["O", 0.2854, 0.8802, 0.1222], ["Si", 0.8574, 0.666, 0.1335], ["O", 0.0436, 0.1036, 0.5467], ["O", 0.7557, 0.4176, 0.9439], ["O", 0.0877, 0.9087, 0.0342], ["O", 0.6372, 0.1679, 0.9668], ["O", 0.4349, 0.5593, 0.0708], ["O", 0.7758, 0.63, 0.0338], ["O", 0.1918, 0.0799, 0.131], ["Si", 0.9827, 0.1789, 0.812], ["O", 0.7513, 0.1479, 0.157], ["O", 0.5395, 0.143, 0.2304], ["O", 0.9239, 0.7814, 0.1101], ["Si", 0.1986, 0.6428, 0.5224], ["Si", 0.3473, 0.0112, 0.5974], ["B", 0.7181, 0.9809, 0.3438], ["O", 0.7437, 0.772, 0.4519], ["O", 0.2943, 0.4688, 0.1728], ["O", 0.5519, 0.9562, 0.9746], ["Si", 0.4956, 0.2283, 0.5978], ["O", 0.6776, 0.6194, 0.6337], ["O", 0.8167, 0.8855, 0.7332], ["O", 0.3013, 0.9839, 0.7216], ["O", 0.9621, 0.454, 0.8924], ["Si", 0.6576, 0.3384, 0.4467]]}, "run_times": ["r²SCAN and HSE06 on the channel's crystal in our DFT code (8 atoms): 279 s on 16 vCPUs (AMD EPYC).", "melt, quench and vibrations of the glass with PET-MAD, 6 runs (116 atoms): 1,017 to 2,958 s each on 4 vCPUs (AMD EPYC, Intel Xeon).", "r²SCAN relaxation of the glass in our DFT code, 6 runs (116 atoms): 87 to 425 s each on 16 vCPUs (AMD EPYC, Intel Xeon).", "levels of the glass in our DFT code, once with HSE06 and twice with dielectric-dependent PBE0, 6 runs (116 atoms): 215 to 599 s each on 16 vCPUs (AMD EPYC, Intel Xeon).", "melt and quench of the insulator on the channel with PET-MAD, 10 runs (274 atoms): 664 to 2,406 s each on 16 vCPUs (AMD EPYC, Intel Xeon).", "r²SCAN relaxation of the stack in our DFT code, 10 runs (274 atoms): 222 to 612 s each on 16 vCPUs (AMD EPYC, Intel Xeon)."]}